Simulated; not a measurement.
{"formula": "Pd8Au2S", "space_group": "P-1", "property": "Mössbauer parameters", "of": {"nucleus": "197Au"}, "method": {"name": "r²SCAN", "program": "dft", "known_error": "Those of linear gold(I) were 11 to 38% too small, and those of square-planar gold(III) up to 1.9 mm/s off, most of all where the measured one is near zero."}, "notes": ["Spin–orbit coupling is left out, which can move the gradients at and beside Au. In our tests it moved some heavy elements' by next to nothing, and Bi's in Bi₂Se₃ by over half."], "values": {"sites": {"Au": {"isomer_shift_mm_per_s": null, "quadrupole_splitting_mm_per_s": 0.26, "Vzz_1e21_V_per_m2": 2.31, "asymmetry": 0.51, "Vzz_axis": "at 20° to its shortest bond (to Pd)"}}}, "structure": {"cell": {"a": 4.945, "b": 5.523, "c": 7.599, "alpha": 109.53, "beta": 91.05, "gamma": 115.83}, "sites": [["Pd", "2i", 0.0313, 0.431, 0.1679], ["Pd", "2i", 0.17, 0.0094, 0.2771], ["Pd", "2i", 0.2372, 0.7965, 0.5487], ["Pd", "2i", 0.4678, 0.2114, 0.9421], ["Au", "2i", 0.3705, 0.3977, 0.6507], ["S", "1a", 0, 0, 0]], "relaxed_in": "r²SCAN", "starting_structure": "a calculated one from the Alexandria database"}, "ground_state": {"method": "r²SCAN", "program": "dft", "energy_above_hull_meV_per_atom": 17, "magnetic_order": "none"}, "notes_on_the_results": {"notes": ["The parameters are for atoms at rest. Velocities are for the γ ray of 77.3 keV. The splitting has the sign of eQVzz, for the ground level's tabulated quadrupole moment Q of +547 mb (Stone, IAEA, INDC(NDS)-0833, 2021).", "At Au the isomer shift comes out as +0.53 mm/s.", "By Löwdin's projections in the DFT code, Au's d orbitals hold 9.75 electrons, and dxy + dx²−y² − (dxz + dyz)/2 − dz² is −0.01, with z along the axis of Vzz. These counts move charge from anions to cations, so they compare only between sites with like neighbours, and to about 0.03 electron. A positive imbalance makes Vzz more positive, but uneven p orbitals, which aren't counted, often outweigh it.", "The isomer shift is against a source in Pt, from the density at the nucleus by a straight line that is fitted to the measured shifts of 12 sites. It misses those by nearly a fifth of their range, so the shift isn't given as a value."]}, "run_times": {"this_property": ["r²SCAN single point with electric field gradients (11 atoms, 1,176 k-points): 2.4 min on 16 vCPUs (Intel Xeon).", "r²SCAN single point with electric field gradients on a coarser k-mesh as a check (11 atoms, 540 k-points): 2.6 min on 4 vCPUs (Intel Xeon).", "r²SCAN single point (11 atoms, 540 k-points): 82 s on 16 vCPUs (Intel Xeon).", "Together these used 71 vCPU-minutes."]}}